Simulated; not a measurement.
{"formula": "Mg4Zn", "space_group": "I4/m", "property": "relaxed structure and formation energy", "method": {"name": "r²SCAN", "program": "dft", "known_error": "On alloys and other crystals with few anions or none in our tests, it missed measured formation enthalpies by 0.05 eV per atom and volumes by 1.5% on average. Its competing phases and elements may have used any of our builds. Put on one zero, their energies agreed within 0.13 meV per atom in nine of ten, but about one magnetic run in fifty ended in another state."}, "notes": ["A learned potential took the relaxation's first steps, and DFT finished it. No distortion of lower symmetry was looked for, except any that an order of spins or orbitals brings, so the crystal may be unstable against one.", "The hull is built from a list of measured and predicted phases of these elements, in the same method. Most of those were relaxed by a learned potential and then loosely by DFT, which in a few left the potential's cell as it was.", "The states at the Fermi level are averaged over about 0.1 eV.", "The formation energy is relative to hcp Mg and hcp Zn.", "Our list of phases has no other structure of this formula, so none was compared."], "values": {"formation_energy_eV_per_atom": -0.01, "energy_above_hull_meV_per_atom": 40, "cohesive_energy_eV_per_atom": 1.67, "band_gap_eV": 0.0, "states_at_fermi_level_per_eV_per_atom": 0.36, "unenhanced_sommerfeld_coefficient_mJ_per_K2_per_mol_of_atoms": 0.85, "density_g_per_cm3": 2.63, "volume_Å3_per_atom": 20.57, "magnetic_order": "none", "dimensions_of_bonding": 3, "is_polar": false, "nearest_neighbours_Å": {"Mg–Zn": 2.83}, "neighbours": {"Mg": "2 Zn at 2.83 Å (71° apart) and 10 Mg at 3.11 to 3.29 Å", "Zn": "8 Mg at 2.83 Å [cube]"}, "shortest_distances_of_other_pairs_Å": {"Zn–Zn": 3.29}, "lowest_mixture_of_other_formulas": [{"formula": "Mg", "share_of_atoms": 0.7}, {"formula": "MgZn2", "space_group": "P6_3/mmc", "share_of_atoms": 0.3, "formation_energy_eV_per_atom": -0.165, "structure_is_from": "the Materials Project"}], "energy_above_that_mixture_meV_per_atom": 40}, "structure": {"cell": {"a": 7.904, "c": 3.292}, "sites": [["Mg", "8h", 0.2213, 0.4164, 0], ["Zn", "2a", 0, 0, 0]], "relaxed_in": "r²SCAN", "before_relaxation": {"source": "a calculated one from the Alexandria database", "space_group": "I4/m", "cell": {"a": 8.004, "c": 3.289}, "sites": [["Mg", "8h", 0.2217, 0.4159, 0], ["Zn", "2a", 0, 0, 0]]}}, "notes_on_the_results": {"notes": ["The relaxed crystal is itself among the listed phases, one from Alexandria.", "No moments survive from a start with parallel spins."]}, "run_times": {"relaxation_and_ground_state": ["The learned potential PET-MAD, first guess at the structure, which DFT may not use (5 atoms): 14 s on 4 vCPUs (AMD EPYC).", "r²SCAN single point, 4 runs (5 atoms): from 5 s (375 k-points, light settings) to 11 s (375 k-points, spin-polarised, light settings) on 4 vCPUs (AMD EPYC), summing to 32 s.", "r²SCAN relaxation (5 atoms, 375 k-points, 7 steps): 10 s on 4 vCPUs (AMD EPYC).", "r²SCAN relaxation (5 atoms, 1,029 k-points, 6 steps): 10 s on 16 vCPUs (AMD EPYC).", "r²SCAN single point with band energies (5 atoms, 648 k-points, bands at 317 k-points): 15 s on 4 vCPUs (AMD EPYC).", "Together these used 7.4 vCPU-minutes."]}}